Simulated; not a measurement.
{"formula": "Ag5InCl12", "space_group": "P-1", "property": "relaxed structure and formation energy", "method": {"name": "r²SCAN+rVV10", "program": "dft", "known_error": "On layered crystals in our tests, it missed measured formation enthalpies by 0.08 eV per atom and volumes by 1.9% on average. Its competing phases and elements may have used any of our builds. Put on one zero, their energies agreed within 0.13 meV per atom in nine of ten, but about one magnetic run in fifty ended in another state."}, "notes": ["A learned potential took the relaxation's first steps, and DFT finished it. No distortion of lower symmetry was looked for, except any that an order of spins or orbitals brings, so the crystal may be unstable against one.", "The hull is built from a list of measured and predicted phases of these elements, in the same method. Most of those were relaxed by a learned potential and then loosely by DFT, which in a few left the potential's cell as it was.", "In our tests the cohesive energies of 22 transition metals missed by 0.4 eV per atom on average, and a compound carries its elements' errors in proportion.", "A label such as Ag1 counts that element's sites, in the structure's order.", "The formation energy is relative to fcc Ag, fcc In and Cl₂ molecules.", "Our list of phases has no other structure of this formula, so none was compared.", "Without a U, the gap in r²SCAN+rVV10 of a compound with moments on an open d shell can be several times too narrow.", "r²SCAN+rVV10 can choose the wrong magnetic order, or give one to a crystal that really has none."], "caution": "Some of these results are doubtful; see the notes after them.", "structure": {"cell": {"a": 6.938, "b": 10.884, "c": 12.191, "alpha": 107.31, "beta": 99.04, "gamma": 90.01}, "sites": [["Ag", "2i", 0.2491, 0.0836, 0.4996], ["Ag", "2i", 0.2495, 0.0845, 0.0002], ["Ag", "2i", 0.2493, 0.4156, 0.0003], ["Ag", "2i", 0.2504, 0.4161, 0.4998], ["Ag", "2i", 0.2497, 0.7499, 0.4998], ["In", "2i", 0.2507, 0.7498, 0.9994], ["Cl", "2i", 0.0368, 0.2106, 0.8815], ["Cl", "2i", 0.0765, 0.8699, 0.8715], ["Cl", "2i", 0.0766, 0.5443, 0.8715], ["Cl", "2i", 0.1635, 0.6249, 0.6253], ["Cl", "2i", 0.1636, 0.2918, 0.6269], ["Cl", "2i", 0.1639, 0.9597, 0.6269], ["Cl", "2i", 0.3363, 0.208, 0.3727], ["Cl", "2i", 0.336, 0.5402, 0.3727], ["Cl", "2i", 0.3368, 0.875, 0.3744], ["Cl", "2i", 0.424, 0.6298, 0.1277], ["Cl", "2i", 0.4242, 0.9552, 0.1277], ["Cl", "2i", 0.4618, 0.2899, 0.1197]], "relaxed_in": "r²SCAN+rVV10", "before_relaxation": {"source": "a calculated one from the Alexandria database", "space_group": "C2/m", "cell": {"a": 6.529, "b": 12.069, "c": 12.684, "beta": 100.97}, "sites": [["Ag", "2a", 0, 0, 0], ["Ag", "4g", 0, 0.3334, 0], ["Ag", "4h", 0, 0.1613, 0.5], ["In", "2d", 0, 0.5, 0.5], ["Cl", "4i", 0.2411, 0, 0.6229], ["Cl", "4i", 0.3465, 0, 0.1134], ["Cl", "8j", 0.1532, 0.1668, 0.8865], ["Cl", "8j", 0.2168, 0.346, 0.6115]]}}, "values": {"formation_energy_eV_per_atom": -0.771, "energy_above_hull_meV_per_atom": 21, "cohesive_energy_eV_per_atom": 2.67, "band_gap_eV": 0.07, "density_g_per_cm3": 4.14, "volume_Å3_per_atom": 24.08, "magnetic_order": "ferromagnetic", "kind_of_order_is_decided_in_this_method": false, "net_moment_μB_per_formula_unit": 3.98, "dimensions_of_bonding": 2, "is_polar": false, "nearest_neighbours_Å": {"Ag–Cl": 2.47, "In–Cl": 2.49}, "neighbours": {"Ag1, Ag4 and Ag5": "6 Cl (4 at 2.47 to 2.48 and 2 at 3.00 to 3.01 Å) [AgCl₆ octahedron, uneven bonds, angles 85 to 95°]", "Ag2 and Ag3": "6 Cl (4 at 2.56 to 2.58 and 2 at 2.91 Å) [AgCl₆ octahedron, uneven bonds, angles 81 to 98°]", "In": "6 Cl (3 at 2.49, 1 at 2.50 and 2 at 2.61 Å) [InCl₆ octahedron]", "Cl1 and Cl12": "2 Ag at 2.58 Å and 1 In at 2.61 Å", "Cl2, Cl3, Cl10 and Cl11": "1 In at 2.49 to 2.50 Å and 2 Ag (1 at 2.56 to 2.57 and 1 at 2.91 Å)", "Cl4, Cl5, Cl6, Cl7, Cl8 and Cl9": "3 Ag (2 at 2.47 to 2.48 and 1 at 3.00 to 3.01 Å, the nearest two 94 to 95° apart)"}, "shortest_distances_of_other_pairs_Å": {"Ag–Ag": 3.6, "Ag–In": 3.64}, "lowest_mixture_of_other_formulas": [{"formula": "Ag3Cl5", "space_group": "C2/m", "share_of_atoms": 0.741, "formation_energy_eV_per_atom": -0.621, "structure_is_by_analogy": true}, {"formula": "InCl3", "space_group": "C2/m", "share_of_atoms": 0.222, "formation_energy_eV_per_atom": -1.461, "structure_is_by_analogy": true}, {"formula": "Cl2", "space_group": "Cmce", "share_of_atoms": 0.037, "formation_energy_eV_per_atom": -0.207, "structure_is_from": "the Materials Project"}], "energy_above_that_mixture_meV_per_atom": 21}, "notes_on_the_results": {"notes": ["The crystal's relaxation began in space group C2/m with 18 atoms in the primitive cell, and didn't keep that symmetry.", "Through their 6 Cl, Ag1, Ag4 and Ag5 each share edges with 6 Ag. Through their 6 Cl, Ag2 and Ag3 each share edges with 3 Ag and 3 In. Through its 6 Cl, In shares edges with 6 Ag.", "The strongest bonds, judged by their lengths, form layers, and the shortest contact between those is Cl–Cl at 3.50 Å.", "The magnetic order is undecided, since the lowest states are too close to rank with confidence.", "Whether the band gap is direct is left open, since the calculated cell is nearly 6 copies of a smaller one, whose bands it folds together."]}, "run_times": {"relaxation_and_ground_state": ["The learned potential PET-MAD, first guess at the structure, which DFT may not use (18 atoms): 12 s on 4 vCPUs (AMD EPYC).", "r²SCAN+rVV10 single point, 46 runs: from 6 s (18 atoms, 72 k-points, spin-polarised, light settings) to 4.8 min (72 atoms, 20 k-points, spin-polarised, light settings) on 16 vCPUs, summing to 24 min.", "r²SCAN+rVV10 relaxation, 9 runs (spin-polarised): from 60 s (18 atoms, 245 k-points, 2 steps) to 15 min (72 atoms, 64 k-points, 10 steps) on 16 vCPUs, summing to 52 min.", "r²SCAN+rVV10 single point with band energies, 2 runs (36 atoms, 112 k-points, spin-polarised): 6.3 min (bands at 39 k-points) and 7.0 min (bands at 171 k-points) on 16 vCPUs (Intel Xeon).", "Together these used 24 vCPU-hours."]}}